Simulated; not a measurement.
{"formula": "K2Zn2MnTe4", "space_group": "C2/m", "property": "relaxed structure and formation energy", "method": {"name": "r²SCAN+rVV10", "program": "dft"}, "notes": ["A learned potential took the relaxation's first steps, and DFT finished it. No distortion of lower symmetry was looked for, except any that an order of spins or orbitals brings, so the crystal may be unstable against one.", "The values with spin–orbit coupling rest on a further run, with no atom moved and the spins started along c. All the others leave it out.", "The hull is built from a list of measured and predicted phases of these elements, in the same method. Most of those were relaxed by a learned potential and then loosely by DFT, which in a few left the potential's cell as it was.", "In our tests the cohesive energies of 22 transition metals missed by 0.4 eV per atom on average, and a compound carries its elements' errors in proportion.", "A label such as Te1 counts that element's sites, in the structure's order.", "Our list of phases has no other structure of this formula, so none was compared.", "Its gap is called direct or indirect in the zone of the magnetic cell, which is twice as large as the crystal's primitive cell and folds its bands.", "Without a U, the gap in r²SCAN+rVV10 of a compound with moments on an open d shell can be several times too narrow.", "r²SCAN+rVV10 can choose the wrong magnetic order, or give one to a crystal that really has none."], "structure": {"cell": {"a": 16.389, "b": 4.236, "c": 8.183, "beta": 108.98}, "sites": [["K", "4i", 0.1242, 0, 0.5513], ["Zn", "4i", 0.3276, 0, 0.0214], ["Mn", "2a", 0, 0, 0], ["Te", "4i", 0.2066, 0, 0.1898], ["Te", "4i", 0.4851, 0, 0.2292]], "relaxed_in": "r²SCAN+rVV10", "before_relaxation": {"source": "a calculated one from the Alexandria database", "space_group": "C2/m", "cell": {"a": 16.642, "b": 4.287, "c": 8.309, "beta": 108.55}, "sites": [["K", "4i", 0.1243, 0, 0.5523], ["Zn", "4i", 0.3286, 0, 0.0228], ["Mn", "2a", 0, 0, 0], ["Te", "4i", 0.206, 0, 0.1869], ["Te", "4i", 0.4859, 0, 0.2255]]}}, "values": {"formation_energy_eV_per_atom": -0.794, "energy_above_hull_meV_per_atom": 41, "cohesive_energy_eV_per_atom": 2.87, "band_gap_eV": 1.01, "gap_is_direct": true, "least_direct_gap_eV": 1.01, "density_g_per_cm3": 4.79, "volume_Å3_per_atom": 29.85, "magnetic_order": "antiferromagnetic", "kind_of_order_is_decided_in_this_method": true, "net_moment_μB_per_formula_unit": 0.0, "formation_energy_with_spin_orbit_eV_per_atom": -0.786, "band_gap_with_spin_orbit_eV": 1.01, "dimensions_of_bonding": 3, "is_polar": false, "nearest_neighbours_Å": {"Zn–Te": 2.59, "Mn–Te": 2.89, "K–Te": 3.57}, "neighbours": {"K": "7 Te at 3.57 to 3.63 Å", "Zn": "4 Te (1 at 2.59, 2 at 2.68 and 1 at 2.76 Å) and 2 Zn at 3.24 Å [ZnTe₄ tetrahedron, angles 105 to 113°]", "Mn": "6 Te (4 at 2.89 and 2 at 3.23 Å) [MnTe₆ octahedron, uneven bonds, angles 86 to 94°]", "Te1": "3 Zn (2 at 2.68 and 1 at 2.76 Å), 1 Mn at 3.23 Å and 3 K (2 at 3.58 and 1 at 3.63 Å)", "Te2": "1 Zn at 2.59 Å, 2 Mn at 2.89 Å and 4 K (2 at 3.57 and 2 at 3.61 Å)"}, "shortest_distances_of_other_pairs_Å": {"Zn–Mn": 3.58, "K–K": 3.88, "K–Zn": 3.94}, "lowest_mixture_of_other_formulas": [{"formula": "K2ZnTe2", "space_group": "Ibam", "share_of_atoms": 0.37, "formation_energy_eV_per_atom": -1.029, "structure_is_from": "the Materials Project"}, {"formula": "K2Mn3Te4", "space_group": "Ibam", "share_of_atoms": 0.333, "formation_energy_eV_per_atom": -0.887, "structure_is_by_analogy": true}, {"formula": "ZnTe", "space_group": "F-43m", "share_of_atoms": 0.296, "formation_energy_eV_per_atom": -0.534, "structure_is_from": "the Materials Project"}], "energy_above_that_mixture_meV_per_atom": 41}, "notes_on_the_results": {"notes": ["Through its 4 Te, Zn shares edges with 2 Zn and 2 Mn, and corners with 2 Zn (Zn–Te–Zn 105°) and 1 Mn. Through its 6 Te, Mn shares edges with 4 Zn and 2 Mn, and corners with 2 Zn. That count leaves out K.", "The formation energy is relative to bcc K, hcp Zn, antiferromagnetic δ-Mn (lower in r²SCAN+rVV10 than its usual form) and trigonal Te."], "on_the_method": {"known_error": "On compounds with a large volume per atom in our tests, it missed measured formation enthalpies by 0.06 eV per atom and volumes by 1.7% on average. Its competing phases and elements may have used any of our builds. Put on one zero, their energies agreed within 0.13 meV per atom in nine of ten, but about one magnetic run in fifty ended in another state."}}, "run_times": {"relaxation_and_ground_state": ["The learned potential PET-OMat, first guess at the structure, which DFT may not use (9 atoms): 13 s on 4 vCPUs (AMD EPYC).", "r²SCAN+rVV10 single point, 8 runs (spin-polarised): from 11 s (9 atoms, 36 k-points) to 32 s (18 atoms, 12 k-points, light settings) on 4 vCPUs (Intel Xeon), summing to 2.6 min.", "r²SCAN+rVV10 single point, 4 runs (spin-polarised): from 7 s (18 atoms, 18 k-points, light settings) to 28 s (18 atoms, 80 k-points) on 16 vCPUs (Intel Xeon), summing to 52 s.", "r²SCAN+rVV10 relaxation (9 atoms, 80 k-points, spin-polarised, 7 steps): 24 s on 16 vCPUs (Intel Xeon).", "r²SCAN+rVV10 single point with band energies, 3 runs (18 atoms, spin-polarised): from 16 s (12 k-points, bands at 13 k-points) to 69 s (80 k-points, bands at 63 k-points) on 16 vCPUs (Intel Xeon), summing to 1.9 min.", "r²SCAN+rVV10+SOC single point with band energies (18 atoms, 12 k-points, bands at 13 k-points): 73 s on 16 vCPUs (Intel Xeon).", "Together these used 82 vCPU-minutes."]}}